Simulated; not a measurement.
{"formula": "La3InO6", "space_group": "Cmc2_1", "property": "point defect", "of": {"defect": "interstitial La"}, "method": {"name": "r²SCAN supercell at one k-point, searched from several starting structures in PBEsol, corrected for its size, and set against HSE06's band edges", "program": "VASP 6.6.1, with our DFT code for the band edges and the permittivity, and pydefect 0.10.1 for the correction", "known_error": "This sort of defect wasn't checked systematically, but donors' levels deeper than 0.1 eV were 0.4 eV from measured ones on average, and anion vacancies' 0.6 eV; formation energies were 0.5 eV off for Schottky and Frenkel pairs, nearly all in halides, and a like calculation of neutral oxygen vacancies was 0.8 eV off."}, "notes": ["Charges from +3 to +1 were calculated, in a supercell of 60 atoms whose images lie 9.6 Å apart. There, at one mean-value k-point, away from Γ, VASP relaxed nine defect structures with PBEsol, and then, with r²SCAN, the best at each charge that the defect held. A relaxation stops, often at its first step in the second functional, once it is predicted to gain under 4 meV more in the first or 8 meV in the second, and that gain is counted. One that runs out of steps may have up to 50 meV left. The size correction (after Kumagai and Oba) uses a static permittivity of 17.3 to 18.4 by axis.", "Where La has a partly filled d or f shell, its levels are less sure, since r²SCAN misplaces such a shell.", "The remaining notes are on the crystal's structure and ground state.", "The gap in r²SCAN is typically 20 to 30% too narrow, by our tests."], "caution": "Some of these results are doubtful; see the notes after them.", "structure": {"cell": {"a": 9.466, "b": 11.902, "c": 5.842}, "sites": [["La", "4a", 0, 0.1034, 0], ["La", "8b", 0.1958, 0.3934, 0.0432], ["In", "4a", 0, 0.314, 0.5678], ["O", "4a", 0, 0.2823, 0.2256], ["O", "4a", 0, 0.4681, 0.734], ["O", "8b", 0.1594, 0.0135, 0.2732], ["O", "8b", 0.1595, 0.2365, 0.7569]], "relaxed_in": "r²SCAN", "starting_structure": "a calculated one from the Alexandria database"}, "values": {"host_band_gap_eV": 4.28, "stable_charges": [3, 1], "further_charges_may_be_stable": true, "transition_levels": [{"charges": "+3/+1", "above_valence_band_eV": 2.92, "below_conduction_band_eV": 1.36}], "formation_energy_with_fermi_level_at_valence_band_top_eV": {"+3": -4.69, "+2": -1.49, "+1": 1.14}, "formation_energy_with_fermi_level_in_mid_gap_eV": 1.72, "growth_for_these_energies": {"favours_the_defect": "most", "chemical_potentials_from_elements_at_0_K_eV": {"La": -4.42}, "in_equilibrium_with": ["the phases into which the crystal would decompose, in its place", "elemental In", "solid La₂O₃ from the Materials Project", "solid LaInO₃ from the Materials Project"]}, "opposite_growth": {"chemical_potentials_from_elements_at_0_K_eV": {"La": -7.56}, "in_equilibrium_with": ["the phases into which the crystal would decompose, in its place", "O₂ gas at 1000 K and 1 bar", "solid La₂O₃ from the Materials Project"], "adds_to_formation_energy_eV": 3.13}, "capture_of_a_carrier": {"charge_before": 1, "captures": "hole", "zero_phonon_line_eV": 2.63, "relaxation_energy_eV": 1.1, "mean_phonon_energy_meV": 41, "huang_rhys_factor": 27.2, "classical_barrier_to_nonradiative_capture_eV": 0.53, "emission_peak_if_radiative_eV": 1.53, "emission_width_at_300_K_eV": 0.62}}, "ground_state": {"method": "r²SCAN", "program": "our DFT code", "energy_above_hull_meV_per_atom": 29, "magnetic_order": "none"}, "notes_on_the_results": {"notes": ["Aligned by the mean electrostatic potential, HSE06's valence-band top lies 0.68 eV below r²SCAN's, and its conduction-band bottom 0.30 eV above r²SCAN's, whose gap is 3.30 eV with the supercell's settings. Unless it is said below, a deep level stays put while those edges move, so its depth changes by that edge's shift.", "The level (+3/+1) takes more than one electron at once (negative U), and there the charge +2 lies 0.28 eV higher. It isn't known whether the defect can turn negative.", "At a charge of +3, it has 5 O at 2.20 to 2.60 Å, and one In atom has moved 1.8 Å away from it. At a charge of +1, it has 4 O at 2.22 to 2.70 Å, and one In atom has moved 1.9 Å away from it.", "These energies put the crystal 29 meV per atom above its competing phases of other formulas, which is within the functional's error, so it is taken as level with them, which narrows the chemical potentials' range or fixes them. From its element at 0 K, whatever else that would form, it costs 4.42 eV less.", "At a charge of +1 the defect can capture a hole from the valence-band top, which frees 2.63 eV. The atoms then move, by 5.5 amu^½ Å in mass-weighted distance, and give 1.10 eV to phonons, so the emission peaks at 1.53 eV. Of that relaxation, 0.34 eV is the correction for the cell's size, mostly for the ions' polarisation beyond it. The motion and its forces are only those within the cell. By the forces that set off that motion, the phonons' mean energy is 41 meV, and so the Huang–Rhys factor is 27. That makes the band 0.50 eV wide at half its height in the cold, and 0.62 eV at 300 K. The two states' parabolas cross 0.53 eV up, which is the classical barrier to capture without light. Any error in HSE06's gap passes into these energies. This capture is at the level (+2/+1), 2.63 eV above the valence-band top and 1.65 eV below the conduction-band bottom. That isn't among the levels above, since the state at a charge of +2 misses being stable by 0.28 eV where it comes nearest. In that state, with one unpaired electron and 36% of the atoms' spin on one In, it has 4 O at 2.20 to 2.55 Å, and one In atom has moved 1.9 Å away from it. Stiff modes rule the phonons' mean energy, so the Huang–Rhys factor is a lower bound. The hole is taken from its band's edge, though by this method it first traps itself in this crystal, by 0.50 eV, which would lower the zero-phonon line by as much. In our tests in GaN, this method's emission peaks were 0.15 to 0.9 eV too low.", "These further numbers aren't settled. With a calculated band mass of 0.58 free-electron masses, a hydrogen-like model would bind the electron at a charge of 0 by roughly 0.025 eV.", "No charge more negative than +1 was calculated. The defect may rearrange again to take more carriers, so which of those are stable isn't known.", "These numbers aren't settled, and are only for information. With the Fermi level at the valence-band top, the formation energy came out at 5.39 eV or less at a charge of 0. A bound isn't a run's energy, but that of the next charge with a weakly bound carrier added.", "O₂ is taken as no richer than at 1000 K and 1 bar, and all else is at 0 K. With the Fermi level less than 1.56 eV above the valence-band top its energy is below zero, so it would form until it had pushed the Fermi level back.", "The size correction reaches 1.7 eV, so the energy at a charge of +3 is less sure. Each charge's spin was chosen at a k-point that splits degenerate levels, and in PBEsol unless another came close there, so a higher one may be the true one. Only its likeliest places were calculated, so a lower one may have been missed. Only the nearest neighbours are listed, so longer bonds may be left out. HSE06 often makes so wide a gap too narrow, by a few tenths of an eV or, in the widest, by over 2 eV, so levels may lie further from one edge or both than is given, and one just inside the true gap may be missed. The edges' error also passes into the formation energies of charged states, and of those with a shallow or localised carrier."]}, "run_times": {"this_property": ["Our DFT code, r²SCAN single point (20 atoms, 32 k-points): 20 s on 4 vCPUs (Intel Xeon Platinum 8488C).", "Our DFT code, HSE06 single point with band energies (20 atoms, 16 k-points, bands at 2 k-points): 47 s on 16 vCPUs (AMD EPYC 9R45).", "Our DFT code, r²SCAN single point with band energies (20 atoms, 54 k-points, bands at 4 k-points): 64 s on 4 vCPUs (AMD EPYC 7R43).", "Our DFT code, r²SCAN DFPT Γ-point phonons, permittivity and Born charges with their ground state (20 atoms, 32 k-points, further k-points of its own for the field's response): 1.7 min on 16 vCPUs (AMD EPYC).", "pydefect, finite-size charge corrections, 14 runs: 2 to 5 s each on 4 vCPUs, summing to 42 s.", "Its runs, timed or not, include those on the perfect crystal, and any on an element, but not those behind its hull of competing phases."]}}